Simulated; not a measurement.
{"formula": "Th3AuC", "space_group": "Cmcm", "property": "electric field gradients and quadrupole couplings", "method": {"name": "r²SCAN", "program": "dft", "known_error": "These runs use's own PAW data, which differ from the ground state's."}, "notes": ["The gradients are for atoms at rest. Vzz is the tensor's principal value of largest size. A coupling is the size of eQVzz/h, for the isotope's tabulated quadrupole moment Q (Stone, IAEA, INDC(NDS)-0833, 2021). A site's number counts its element's sites in the structure's order.", "Spin–orbit coupling is left out, which can move the gradients at and beside Th and Au. In our tests it moved some heavy elements' by next to nothing, and Bi's in Bi₂Se₃ by over half.", "We haven't compared a gradient at Th1 and Th2 with measurement, so the known error doesn't cover it."], "caution": "Some of these results are doubtful; see the notes after them.", "values": {"sites": {"Th1": {"Vzz_1e21_V_per_m2": -54.5, "asymmetry": 0.23, "isotope": "229Th", "quadrupole_coupling_size_MHz": 4096, "highest_NQR_line_MHz": 1216}, "Th2": {"Vzz_1e21_V_per_m2": 37.6, "asymmetry": 0.1, "isotope": "229Th", "quadrupole_coupling_size_MHz": 2829, "highest_NQR_line_MHz": 847}, "Au": {"Vzz_1e21_V_per_m2": 24.1, "asymmetry": 0.21, "Vzz_axis": "along a", "isotope": "197Au", "quadrupole_coupling_size_MHz": 318, "highest_NQR_line_MHz": 160}, "C": {"Vzz_1e21_V_per_m2": 0.22, "asymmetry": 0.83}}}, "structure": {"cell": {"a": 3.806, "b": 12.707, "c": 10.221}, "sites": [["Th", "4c", 0, 0.0561, 0.25], ["Th", "8f", 0, 0.3701, 0.0515], ["Au", "4c", 0, 0.7533, 0.25], ["C", "4a", 0, 0, 0]], "relaxed_in": "r²SCAN", "starting_structure": "a calculated one from the Open Quantum Materials Database"}, "ground_state": {"method": "r²SCAN", "program": "dft", "energy_above_hull_meV_per_atom": 0, "magnetic_order": "none"}, "notes_on_the_results": {"notes": ["By Löwdin's projections in the DFT code, Au's d orbitals hold 9.48 electrons, and dxy + dx²−y² − (dxz + dyz)/2 − dz² is −0.03, with z along the axis of Vzz. These counts move charge from anions to cations, so they compare only between sites with like neighbours, and to about 0.03 electron. A positive imbalance makes Vzz more positive, but uneven p orbitals, which aren't counted, often outweigh it.", "The gradient at Au is less sure than the known error says. Those of linear gold(I) were 11 to 38% too small, and those of square-planar gold(III) up to 1.9 mm/s off, most of all where the measured one is near zero.", "At Th1, Th2 and C, a coarser mesh of k-points may change the gradient by up to a quarter, or by 0.04 × 10²¹ V/m² where it is small.", "Where the asymmetry is near 1, Vzz's sign and axis say little."]}, "run_times": {"this_property": ["r²SCAN single point with electric field gradients (10 atoms, 1,800 k-points): 7.1 min on 4 vCPUs (Intel Xeon).", "r²SCAN single point with electric field gradients on a coarser k-mesh as a check (10 atoms, 800 k-points): 1.7 min on 4 vCPUs (Intel Xeon).", "r²SCAN single point (10 atoms, 432 k-points): 80 s on 4 vCPUs (Intel Xeon).", "Together these used 40 vCPU-minutes."]}}